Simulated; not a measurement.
{"series": "Core levels of the products of the adsorption of the chlorosilanes on bare CoSi₂(111), ending in a Si–Co–Si trilayer", "what_changes": "the number of Cl", "about": "These values are gathered from the members' own records, and the series may have further members that aren't given here. A pair of members is compared in the methods that have both. The methods disagree on it if two put it in opposite orders, each by more than any stated margin, and it's otherwise too close to tell if one is within that margin. Signs are counted likewise. A percentage is null where the mean size is within the margin. Agreement between methods doesn't show that they're right.", "quantities": [{"quantity": "Si 2p3/2 binding energy from the Fermi level, in eV", "methods_and_checks": ["Plane-wave PAW DFT in VASP 6.6.1, as the difference of total energies with and without a core hole, corrected on a surface for the hole's periodic images. Each functional takes the same structure, which r²SCAN+rVV10 in our DFT code relaxed, mostly from a learned potential's proposal. Each element's binding energies are tied to one measured line, so the functionals' agreement on their size shows little, and it's their changes between members that test them. The runs have a frozen core, and on our test molecules r²SCAN's 2p shifts of Al, Si, P and S were on average 6 to 7% larger than all-electron PySCF's, by up to 0.6 eV, and some metals' were off by as large a share or more. A small shift whose initial- and final-state parts nearly cancel can be off by a larger one. A member with unlike atoms of an element gives the sort that its note names. Unless the quantity names an element, that atom can be of another element from one member to the next, as the one that binds comes first. Outside metals each face has its own zero, its vacuum level, so a change of binding energy between faces includes that of their potentials, and spectra wouldn't show it as it stands. Members can differ in their site and coverage, and their own records have the known errors."], "members": [{"member": "SiH4", "note": "2p3/2 of Si in SiH3, bonded to 3 H, and to Co of the surface; its sort is unchecked against measurements", "r²SCAN": 99.12, "RPBE": 99.22, "PBEsol": 99.25}, {"member": "SiH3Cl", "note": "2p3/2 of Si in SiH3, bonded to 3 H, and to Co and Si of the surface; its sort is unchecked against measurements", "r²SCAN": 99.93, "RPBE": 99.97, "PBEsol": 99.98}, {"member": "SiH2Cl2", "note": "2p3/2 of Si in ClH2Si, bonded to 2 H and Cl, and to Co and Si of the surface; its sort is unchecked against measurements", "r²SCAN": 100.6, "RPBE": 100.58, "PBEsol": 100.61}, {"member": "SiHCl3", "note": "2p3/2 of Si in Cl2Si, bonded to 2 Cl, and to Co and Si of the surface; its sort is unchecked against measurements", "r²SCAN": 101.26, "RPBE": 101.2, "PBEsol": 101.24}, {"member": "SiCl4", "note": "2p3/2 of Si in Cl2Si, bonded to 2 Cl, and to Co of the surface; its sort is unchecked against measurements", "r²SCAN": 101.14, "RPBE": 101.09, "PBEsol": 101.16}], "agreement": {"margin": 0.1, "all methods": {"on_each_member's_sign": {"agree": 5, "disagree": 0}, "on_each_pair's_order": {"agree": 9, "disagree": 0, "too_close_to_tell": 1}}, "RPBE against r²SCAN": {"on_each_member's_sign": {"agree": 5, "disagree": 0}, "on_each_pair's_order": {"agree": 10, "disagree": 0}, "mean_difference": 0.002, "mean_absolute_difference_as_percent_of_the_mean_size": 0.1, "mean_absolute_difference_in_changes_between_members_as_percent_of_their_mean_size": 7.5}, "PBEsol against r²SCAN": {"on_each_member's_sign": {"agree": 5, "disagree": 0}, "on_each_pair's_order": {"agree": 9, "disagree": 0, "too_close_to_tell": 1}, "mean_difference": 0.038, "mean_absolute_difference_as_percent_of_the_mean_size": 0.0, "mean_absolute_difference_in_changes_between_members_as_percent_of_their_mean_size": 6.2}}}, {"quantity": "shift of the named atom's line from the free molecule's, in eV", "methods_and_checks": ["Plane-wave PAW DFT in VASP 6.6.1, as the difference of total energies with and without a core hole, corrected on a surface for the hole's periodic images. Each functional takes the same structure, which r²SCAN+rVV10 in our DFT code relaxed, mostly from a learned potential's proposal. Each element's binding energies are tied to one measured line, so the functionals' agreement on their size shows little, and it's their changes between members that test them. The runs have a frozen core, and on our test molecules r²SCAN's 2p shifts of Al, Si, P and S were on average 6 to 7% larger than all-electron PySCF's, by up to 0.6 eV, and some metals' were off by as large a share or more. A small shift whose initial- and final-state parts nearly cancel can be off by a larger one. A member with unlike atoms of an element gives the sort that its note names. Unless the quantity names an element, that atom can be of another element from one member to the next, as the one that binds comes first. Outside metals each face has its own zero, its vacuum level, so a change of binding energy between faces includes that of their potentials, and spectra wouldn't show it as it stands. Members can differ in their site and coverage, and their own records have the known errors."], "members": [{"member": "SiH4", "note": "2p3/2 of Si in SiH3, bonded to 3 H, and to Co of the surface; counted from free SiH4's Si bonded to 4 H; its sort is unchecked against measurements", "r²SCAN": -2.69, "RPBE": -2.82, "PBEsol": -2.65}, {"member": "SiH3Cl", "note": "2p3/2 of Si in SiH3, bonded to 3 H, and to Co and Si of the surface; counted from free SiH3Cl's Si bonded to 3 H and Cl; its sort is unchecked against measurements", "r²SCAN": -2.83, "RPBE": -2.94, "PBEsol": -2.81}, {"member": "SiH2Cl2", "note": "2p3/2 of Si in ClH2Si, bonded to 2 H and Cl, and to Co and Si of the surface; counted from free SiH2Cl2's Si bonded to 2 H and 2 Cl; its sort is unchecked against measurements", "r²SCAN": -2.96, "RPBE": -3.05, "PBEsol": -2.92}, {"member": "SiHCl3", "note": "2p3/2 of Si in Cl2Si, bonded to 2 Cl, and to Co and Si of the surface; counted from free SiHCl3's Si bonded to H and 3 Cl; its sort is unchecked against measurements", "r²SCAN": -2.99, "RPBE": -3.06, "PBEsol": -2.94}, {"member": "SiCl4", "note": "2p3/2 of Si in Cl2Si, bonded to 2 Cl, and to Co of the surface; counted from free SiCl4's Si bonded to 4 Cl; its sort is unchecked against measurements", "r²SCAN": -3.76, "RPBE": -3.76, "PBEsol": -3.62}], "agreement": {"margin": 0.1, "all methods": {"on_each_member's_sign": {"agree": 5, "disagree": 0}, "on_each_pair's_order": {"agree": 9, "disagree": 0, "too_close_to_tell": 1}}, "RPBE against r²SCAN": {"on_each_member's_sign": {"agree": 5, "disagree": 0}, "on_each_pair's_order": {"agree": 9, "disagree": 0, "too_close_to_tell": 1}, "mean_difference": -0.08, "mean_absolute_difference_as_percent_of_the_mean_size": 2.6, "mean_absolute_difference_in_changes_between_members_as_percent_of_their_mean_size": 13.0}, "PBEsol against r²SCAN": {"on_each_member's_sign": {"agree": 5, "disagree": 0}, "on_each_pair's_order": {"agree": 9, "disagree": 0, "too_close_to_tell": 1}, "mean_difference": 0.058, "mean_absolute_difference_as_percent_of_the_mean_size": 1.9, "mean_absolute_difference_in_changes_between_members_as_percent_of_their_mean_size": 10.9}}}, {"quantity": "shift from the substrate's own line, of a surface atom that the species has changed, in eV", "methods_and_checks": ["Plane-wave PAW DFT in VASP 6.6.1, as the difference of total energies with and without a core hole, corrected on a surface for the hole's periodic images. Each functional takes the same structure, which r²SCAN+rVV10 in our DFT code relaxed, mostly from a learned potential's proposal. Each element's binding energies are tied to one measured line, so the functionals' agreement on their size shows little, and it's their changes between members that test them. The runs have a frozen core, and on our test molecules r²SCAN's 2p shifts of Al, Si, P and S were on average 6 to 7% larger than all-electron PySCF's, by up to 0.6 eV, and some metals' were off by as large a share or more. A small shift whose initial- and final-state parts nearly cancel can be off by a larger one. A member with unlike atoms of an element gives the sort that its note names. Unless the quantity names an element, that atom can be of another element from one member to the next, as the one that binds comes first. Outside metals each face has its own zero, its vacuum level, so a change of binding energy between faces includes that of their potentials, and spectra wouldn't show it as it stands. Members can differ in their site and coverage, and their own records have the known errors."], "members": [{"member": "SiH4", "note": "2p3/2 of surface Co bonded to 7 Si, and to Si of the species; its sort is unchecked against measurements", "r²SCAN": 0.0, "RPBE": -0.02, "PBEsol": -0.03}, {"member": "SiH3Cl", "note": "2p3/2 of surface Si bonded to 3 Co and 3 Si, and to Cl of the species; its sort is unchecked against measurements", "r²SCAN": 0.24, "RPBE": 0.2, "PBEsol": 0.21}, {"member": "SiH2Cl2", "note": "2p3/2 of surface Si bonded to 3 Co and 3 Si, and to Cl of the species; its sort is unchecked against measurements", "r²SCAN": 0.23, "RPBE": 0.19, "PBEsol": 0.2}, {"member": "SiHCl3", "note": "2p3/2 of surface Si bonded to 3 Co and 3 Si, and to Cl of the species; its sort is unchecked against measurements", "r²SCAN": 0.26, "RPBE": 0.23, "PBEsol": 0.23}, {"member": "SiCl4", "note": "2p3/2 of surface Co bonded to 7 Si, and to Si of the species; its sort is unchecked against measurements", "r²SCAN": 0.44, "RPBE": 0.38, "PBEsol": 0.38}], "agreement": {"margin": 0.1, "all methods": {"on_each_member's_sign": {"agree": 4, "disagree": 0, "too_close_to_tell": 1}, "on_each_pair's_order": {"agree": 7, "disagree": 0, "too_close_to_tell": 3}}, "RPBE against r²SCAN": {"on_each_member's_sign": {"agree": 4, "disagree": 0, "too_close_to_tell": 1}, "on_each_pair's_order": {"agree": 7, "disagree": 0, "too_close_to_tell": 3}, "mean_difference": -0.038, "mean_absolute_difference_as_percent_of_the_mean_size": 16.2, "mean_absolute_difference_in_changes_between_members_as_percent_of_their_mean_size": 9.9}, "PBEsol against r²SCAN": {"on_each_member's_sign": {"agree": 4, "disagree": 0, "too_close_to_tell": 1}, "on_each_pair's_order": {"agree": 7, "disagree": 0, "too_close_to_tell": 3}, "mean_difference": -0.036, "mean_absolute_difference_as_percent_of_the_mean_size": 15.4, "mean_absolute_difference_in_changes_between_members_as_percent_of_their_mean_size": 6.6}}}, {"quantity": "Cl 2p3/2 binding energy from the Fermi level, in eV", "methods_and_checks": ["Plane-wave PAW DFT in VASP 6.6.1, as the difference of total energies with and without a core hole, corrected on a surface for the hole's periodic images. Each functional takes the same structure, which r²SCAN+rVV10 in our DFT code relaxed, mostly from a learned potential's proposal. Each element's binding energies are tied to one measured line, so the functionals' agreement on their size shows little, and it's their changes between members that test them. The runs have a frozen core, and on our test molecules r²SCAN's 2p shifts of Al, Si, P and S were on average 6 to 7% larger than all-electron PySCF's, by up to 0.6 eV, and some metals' were off by as large a share or more. A small shift whose initial- and final-state parts nearly cancel can be off by a larger one. A member with unlike atoms of an element gives the sort that its note names. Unless the quantity names an element, that atom can be of another element from one member to the next, as the one that binds comes first. Outside metals each face has its own zero, its vacuum level, so a change of binding energy between faces includes that of their potentials, and spectra wouldn't show it as it stands. Members can differ in their site and coverage, and their own records have the known errors."], "members": [{"member": "SiH3Cl", "note": "2p3/2 of Cl, bonded to Si and Co of the surface; its sort is unchecked against measurements", "r²SCAN": 198.8, "RPBE": 198.83, "PBEsol": 198.88}, {"member": "SiH2Cl2", "note": "2p3/2 of Cl, bonded to Si and Co of the surface; its sort is unchecked against measurements", "r²SCAN": 198.77, "RPBE": 198.81, "PBEsol": 198.86}, {"member": "SiHCl3", "note": "2p3/2 of Cl, bonded to Si and Co of the surface; its sort is unchecked against measurements", "r²SCAN": 198.79, "RPBE": 198.82, "PBEsol": 198.88}, {"member": "SiCl4", "note": "2p3/2 of Cl, bonded to Si and Co of the surface; its sort is unchecked against measurements", "r²SCAN": 198.74, "RPBE": 198.77, "PBEsol": 198.83}], "agreement": {"margin": 0.1, "all methods": {"on_each_member's_sign": {"agree": 4, "disagree": 0}, "on_each_pair's_order": {"agree": 0, "disagree": 0, "too_close_to_tell": 6}}, "RPBE against r²SCAN": {"on_each_member's_sign": {"agree": 4, "disagree": 0}, "on_each_pair's_order": {"agree": 0, "disagree": 0, "too_close_to_tell": 6}, "mean_difference": 0.0325, "mean_absolute_difference_as_percent_of_the_mean_size": 0.0, "mean_absolute_difference_in_changes_between_members_as_percent_of_their_mean_size": null}, "PBEsol against r²SCAN": {"on_each_member's_sign": {"agree": 4, "disagree": 0}, "on_each_pair's_order": {"agree": 0, "disagree": 0, "too_close_to_tell": 6}, "mean_difference": 0.0875, "mean_absolute_difference_as_percent_of_the_mean_size": 0.0, "mean_absolute_difference_in_changes_between_members_as_percent_of_their_mean_size": null}}}]}